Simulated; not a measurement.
{"material": "amorphous Lu₀.₆B₀.₄O₁.₅ on GaN", "family": "amorphous insulators on GaN and silicon carbide", "design": {"channel": "GaN", "host": "Lu", "guest": "B", "share": 0.4, "nitrogen": 0}, "what": "one cell of amorphous Lu₀.₆B₀.₄O₁.₅", "formula": "Lu26B18O66", "method": "Quenched from the melt with the learned potential PET-MAD, which also gave the vibrations, and relaxed with its cell in r²SCAN (our DFT code). The gap with vibrations is from one snapshot, so its difference from the gap at rest is noisy. A gap is at Γ. It passes over one filled level for every 20 anions, and up to as many empty ones that are spread over fewer than ten atoms. The optical permittivity is from r²SCAN in VASP.", "check_against_measurements": {"summary": "Barriers for holes were compared with 18 photoemission values from three groups, mostly of simple oxides on GaN. A change of insulator within one group's values was 0.63 eV off, against 1.03 eV for predicting no change, but among the metal oxides alone it was hardly better than predicting no change. Barriers for electrons failed the same check (1.6 eV off, no better than no change), and oxynitrides, the interface's own dipole and the other properties are unchecked.", "properties": {"barrier for holes": {"bar": "missed, with an error in a change of 0.63 eV, where 0.5 was allowed and predicting no change gives 1.03", "least_change_taken_as_resolved": "0.65 eV"}}, "failed": {"barrier for electrons": "an error in a change of 1.63 eV, against a bar of 0.50 and 1.60 for predicting no change"}}, "known_limit": "Against 12 measured cases on GaN and SiC, ten of this method's conduction edges were within about 0.8 eV, as often high as low. MgO's was about 3 eV too low, and that of an oxide of Al and Ti 1.5 eV too high. So a change in the barrier for electrons between insulators was no better than predicting none.", "caveats": ["By our own rule, a cell is partly crystallised if its cations' strongest Bragg peak is over half a perfect crystal's. Glassy ones have 0.15 to 0.4 of it, and some lie between.", "The hybrid's gaps of these glasses can miss those of real films by about 2 eV either way. Silica's is 9.9 eV against a measured 8.9 (Afanas'ev and Stesmans, 2000), and MgO's barriers on GaN are 2.3 eV for holes and 0.1 for electrons, against a measured 1.2 and 2.8 (Supardan and colleagues, 2019)."], "quench_ps": 13.8, "partly_crystallised": false, "density_g_cm3": 6.68, "optical_permittivity_zz": 3.019, "gap_ev": {"r2scan": 4.474, "hse06": 5.641, "dielectric_dependent_pbe0": 7.155, "dielectric_dependent_pbe0_with_vibrations": 6.683}, "cations": {"B": {"anions_around": 3.056, "median_bond_angstrom": 1.378}, "Lu": {"anions_around": 6.538, "median_bond_angstrom": 2.252}}, "largest_force_left_ev_angstrom": 0.04, "structure_from_learned_potential": {"lattice_angstrom": [[11.281, 0.0, 0.0], [0.0, 11.281, 0.0], [0.0, 0.0, 11.281]], "sites_fractional": [["O", 0.4284, 0.8242, 0.5569], ["B", 0.6932, 0.8419, 0.3427], ["O", 0.5104, 0.8966, 0.0416], ["O", 0.9463, 0.891, 0.3753], ["B", 0.7353, 0.9858, 0.6589], ["O", 0.9402, 0.137, 0.0012], ["B", 0.1354, 0.786, 0.2368], ["O", 0.1601, 0.5046, 0.1895], ["O", 0.7917, 0.5401, 0.7774], ["Lu", 0.1425, 0.864, 0.9488], ["O", 0.3727, 0.1659, 0.1488], ["Lu", 0.9005, 0.7906, 0.1994], ["O", 0.7618, 0.6333, 0.586], ["Lu", 0.5059, 0.4411, 0.1285], ["O", 0.232, 0.8282, 0.2911], ["O", 0.1279, 0.2773, 0.301], ["O", 0.5382, 0.2375, 0.7529], ["Lu", 0.8467, 0.8388, 0.8162], ["B", 0.981, 0.2947, 0.5396], ["O", 0.3986, 0.4315, 0.6844], ["O", 0.8908, 0.9597, 0.0987], ["B", 0.9342, 0.0159, 0.0033], ["B", 0.4873, 0.1747, 0.1993], ["O", 0.6943, 0.7238, 0.7598], ["Lu", 0.7066, 0.0368, 0.1384], ["O", 0.5542, 0.4725, 0.9508], ["O", 0.3427, 0.3006, 0.4817], ["O", 0.1173, 0.5162, 0.6883], ["B", 0.2378, 0.5451, 0.2695], ["Lu", 0.9171, 0.757, 0.5191], ["O", 0.7979, 0.4603, 0.3031], ["O", 0.3096, 0.9307, 0.0206], ["Lu", 0.6712, 0.5634, 0.4213], ["O", 0.3439, 0.3532, 0.0476], ["O", 0.9674, 0.3539, 0.1386], ["Lu", 0.2509, 0.8846, 0.4813], ["O", 0.4535, 0.7585, 0.2679], ["Lu", 0.6284, 0.7935, 0.577], ["O", 0.6016, 0.1724, 0.4747], ["Lu", 0.2113, 0.1725, 0.4334], ["O", 0.9028, 0.7172, 0.9538], ["Lu", 0.9594, 0.4417, 0.7653], ["Lu", 0.5064, 0.3113, 0.5746], ["O", 0.9865, 0.5822, 0.4414], ["O", 0.3277, 0.0509, 0.5836], ["O", 0.9837, 0.5234, 0.946], ["O", 0.1963, 0.5576, 0.3873], ["Lu", 0.2901, 0.0404, 0.7569], ["Lu", 0.3853, 0.9228, 0.2114], ["O", 0.6923, 0.9169, 0.9386], ["O", 0.9307, 0.2855, 0.6498], ["O", 0.5455, 0.2783, 0.2181], ["O", 0.0771, 0.0417, 0.3035], ["Lu", 0.2516, 0.4538, 0.5687], ["Lu", 0.0117, 0.4233, 0.323], ["O", 0.314, 0.65, 0.5913], ["O", 0.7217, 0.8676, 0.2293], ["O", 0.5189, 0.6408, 0.522], ["O", 0.6415, 0.3997, 0.4857], ["O", 0.9653, 0.7488, 0.7027], ["O", 0.807, 0.1756, 0.2177], ["O", 0.5572, 0.5732, 0.2634], ["Lu", 0.115, 0.4045, 0.035], ["B", 0.1731, 0.2325, 0.8235], ["O", 0.5353, 0.0662, 0.2265], ["O", 0.6169, 0.9034, 0.4121], ["B", 0.9988, 0.6431, 0.9363], ["Lu", 0.8029, 0.2859, 0.0462], ["B", 0.4193, 0.9421, 0.9706], ["O", 0.1015, 0.3127, 0.5303], ["O", 0.1097, 0.6855, 0.905], ["O", 0.8523, 0.3167, 0.8723], ["O", 0.3555, 0.5659, 0.2379], ["O", 0.6138, 0.9826, 0.6524], ["O", 0.9769, 0.9592, 0.9031], ["B", 0.2988, 0.246, 0.0893], ["Lu", 0.1484, 0.6993, 0.7009], ["B", 0.4167, 0.6991, 0.5565], ["Lu", 0.4362, 0.3619, 0.8467], ["O", 0.7168, 0.4471, 0.1096], ["O", 0.2143, 0.8695, 0.7739], ["O", 0.4441, 0.9983, 0.8681], ["Lu", 0.7248, 0.2698, 0.3735], ["O", 0.0901, 0.8223, 0.1307], ["O", 0.0642, 0.7012, 0.2912], ["O", 0.7992, 0.8961, 0.6101], ["O", 0.9106, 0.2932, 0.4392], ["O", 0.7877, 0.0529, 0.7473], ["B", 0.7841, 0.5107, 0.1931], ["B", 0.7503, 0.6273, 0.7071], ["B", 0.6148, 0.8396, 0.9918], ["Lu", 0.9355, 0.1677, 0.8004], ["O", 0.2928, 0.2304, 0.8304], ["O", 0.8247, 0.6168, 0.158], ["O", 0.093, 0.9917, 0.5004], ["O", 0.6264, 0.7252, 0.0081], ["O", 0.1823, 0.2197, 0.0722], ["O", 0.7498, 0.7469, 0.3975], ["B", 0.0905, 0.6459, 0.4103], ["B", 0.0335, 0.9747, 0.3935], ["O", 0.1164, 0.7355, 0.4995], ["O", 0.1214, 0.1292, 0.7808], ["B", 0.4559, 0.6422, 0.2634], ["Lu", 0.0243, 0.1716, 0.1877], ["Lu", 0.7223, 0.5781, 0.9597], ["Lu", 0.6122, 0.0911, 0.8374], ["O", 0.0994, 0.3234, 0.8555], ["Lu", 0.4939, 0.0282, 0.483], ["O", 0.6667, 0.1607, 0.9999], ["O", 0.341, 0.0163, 0.367]]}, "structure_after_r2scan": {"lattice_angstrom": [[10.837, -0.064, -0.088], [-0.064, 11.674, -0.145], [-0.088, -0.145, 11.399]], "sites_fractional": [["O", 0.4089, 0.7974, 0.5664], ["B", 0.678, 0.8472, 0.3421], ["O", 0.5259, 0.9118, 0.0506], ["O", 0.9481, 0.8879, 0.3734], ["B", 0.7345, 0.9817, 0.6578], ["O", 0.9282, 0.1286, 0.9955], ["B", 0.1405, 0.7855, 0.238], ["O", 0.1558, 0.5012, 0.1852], ["O", 0.7799, 0.5425, 0.7681], ["Lu", 0.1482, 0.8491, 0.955], ["O", 0.3759, 0.1739, 0.1473], ["Lu", 0.8966, 0.7964, 0.2033], ["O", 0.7646, 0.6398, 0.5818], ["Lu", 0.5047, 0.4454, 0.1293], ["O", 0.237, 0.8379, 0.2915], ["O", 0.1268, 0.2806, 0.3065], ["O", 0.5537, 0.2378, 0.7578], ["Lu", 0.8513, 0.8393, 0.8107], ["B", 0.9758, 0.2949, 0.5432], ["O", 0.3951, 0.4155, 0.696], ["O", 0.8957, 0.9624, 0.105], ["B", 0.9359, 0.0115, 0.0055], ["B", 0.4924, 0.1857, 0.2013], ["O", 0.6907, 0.7263, 0.7528], ["Lu", 0.7082, 0.0406, 0.1357], ["O", 0.5437, 0.4798, 0.9529], ["O", 0.3529, 0.2859, 0.4914], ["O", 0.1047, 0.5133, 0.6856], ["B", 0.2365, 0.5446, 0.2651], ["Lu", 0.921, 0.7601, 0.5176], ["O", 0.8008, 0.4665, 0.292], ["O", 0.3139, 0.9309, 0.0353], ["Lu", 0.6797, 0.5665, 0.418], ["O", 0.3392, 0.3527, 0.049], ["O", 0.9645, 0.3506, 0.1352], ["Lu", 0.255, 0.8894, 0.4811], ["O", 0.46, 0.7565, 0.2571], ["Lu", 0.6166, 0.7936, 0.5712], ["O", 0.6226, 0.1827, 0.4857], ["Lu", 0.2068, 0.1712, 0.4322], ["O", 0.9007, 0.7092, 0.9387], ["Lu", 0.9479, 0.4377, 0.7646], ["Lu", 0.5221, 0.3164, 0.5836], ["O", 0.9826, 0.59, 0.435], ["O", 0.3405, 0.0334, 0.5923], ["O", 0.9813, 0.5206, 0.9423], ["O", 0.1968, 0.5545, 0.3823], ["Lu", 0.2853, 0.0285, 0.7596], ["Lu", 0.4014, 0.9237, 0.222], ["O", 0.7014, 0.919, 0.9327], ["O", 0.9168, 0.2848, 0.6487], ["O", 0.5523, 0.2889, 0.2191], ["O", 0.0595, 0.0557, 0.3147], ["Lu", 0.2473, 0.4369, 0.5781], ["Lu", 0.011, 0.4287, 0.3175], ["O", 0.3159, 0.6159, 0.6008], ["O", 0.7142, 0.8796, 0.2346], ["O", 0.5177, 0.6345, 0.5128], ["O", 0.6394, 0.4079, 0.4752], ["O", 0.973, 0.7545, 0.6973], ["O", 0.808, 0.1821, 0.2138], ["O", 0.565, 0.577, 0.2583], ["Lu", 0.1128, 0.3997, 0.0303], ["B", 0.176, 0.2244, 0.8221], ["O", 0.5425, 0.0841, 0.2369], ["O", 0.5914, 0.9032, 0.4085], ["B", 0.0001, 0.6364, 0.9298], ["Lu", 0.7925, 0.2885, 0.0456], ["B", 0.4242, 0.9484, 0.9825], ["O", 0.103, 0.2961, 0.5439], ["O", 0.1167, 0.6754, 0.9022], ["O", 0.8473, 0.3168, 0.8756], ["O", 0.3559, 0.5701, 0.2308], ["O", 0.6077, 0.9825, 0.6486], ["O", 0.9865, 0.9493, 0.9138], ["B", 0.2969, 0.2473, 0.0895], ["Lu", 0.1567, 0.6909, 0.7007], ["B", 0.4096, 0.6773, 0.558], ["Lu", 0.4396, 0.3503, 0.8535], ["O", 0.7192, 0.456, 0.0984], ["O", 0.2187, 0.8602, 0.7823], ["O", 0.4426, 0.9972, 0.8783], ["Lu", 0.722, 0.2786, 0.3661], ["O", 0.0897, 0.8155, 0.1326], ["O", 0.0712, 0.7018, 0.2913], ["O", 0.7974, 0.8942, 0.6072], ["O", 0.9093, 0.3103, 0.4407], ["O", 0.7914, 0.0467, 0.747], ["B", 0.7854, 0.5188, 0.1855], ["B", 0.7464, 0.632, 0.7007], ["B", 0.6232, 0.8474, 0.9898], ["Lu", 0.9312, 0.1725, 0.7999], ["O", 0.2992, 0.2138, 0.8403], ["O", 0.8243, 0.6243, 0.1571], ["O", 0.0929, 0.9911, 0.502], ["O", 0.627, 0.736, 0.0017], ["O", 0.1763, 0.2194, 0.0721], ["O", 0.7361, 0.7567, 0.3972], ["B", 0.0947, 0.6474, 0.4076], ["B", 0.0285, 0.978, 0.3963], ["O", 0.1283, 0.7336, 0.4988], ["O", 0.1178, 0.1275, 0.7722], ["B", 0.4615, 0.6446, 0.2559], ["Lu", 0.0189, 0.1749, 0.1881], ["Lu", 0.7183, 0.5867, 0.9541], ["Lu", 0.6122, 0.0887, 0.8369], ["O", 0.1037, 0.3171, 0.8497], ["Lu", 0.5017, 0.0483, 0.4836], ["O", 0.6533, 0.1594, 0.0028], ["O", 0.341, 0.024, 0.3693]]}, "run_times": ["r²SCAN and HSE06 on the channel's crystal in our DFT code (4 atoms): 11 s on 16 vCPUs (Intel Xeon).", "melt, quench and vibrations of the glass with PET-MAD, 6 runs (110 atoms): 1,332 to 1,595 s each on 4 vCPUs (Intel Xeon).", "r²SCAN relaxation of the glass in our DFT code, 6 runs (110 atoms): 280 to 858 s each on 16 vCPUs (AMD EPYC, Intel Xeon).", "levels of the glass in our DFT code, once with HSE06 and twice with dielectric-dependent PBE0, 6 runs (110 atoms): 381 to 965 s each on 16 vCPUs (AMD EPYC).", "melt and quench of the insulator on the channel with PET-MAD, 10 runs (292 atoms): 625 to 1,617 s each on 16 vCPUs (AMD EPYC, Intel Xeon).", "r²SCAN relaxation of the stack in our DFT code, 10 runs (382 atoms): 405 to 1,463 s each on 16 vCPUs (AMD EPYC, Intel Xeon)."]}